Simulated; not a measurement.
{"formula": "RbYTe2", "space_group": "P6_3/mmc", "property": "Seebeck coefficient against doping and temperature", "of": {"carriers": "holes"}, "method": {"name": "Boltzmann equation at a constant relaxation time, on HSE06's bands with spin–orbit coupling, as our own script fitted them to its levels and r²SCAN's", "program": "The DFT code and BoltzTraP2 26.3.1", "known_error": "In our only tests with gaps over 1 eV in r²SCAN, on three oxides and TiCoSb, whose gaps reach 2.2 eV, it fell short of all 14 measured coefficients, typically by a third. Our checks add no k-points between the lines that a note describes, so a value can occasionally be off by several times what they show, above all where many bands cross near an edge, as in a supercell."}, "notes": ["Each mass is that of one parabolic band with as many holes and the same conductivity or Seebeck coefficient.", "While one sign of carrier conducts, the coefficient depends on how the relaxation time changes with energy, and not on its length. The second set of values has scattering in proportion to the density of states, which in doped crystals missed measurements by more, nearly always falling short, and sometimes had the wrong sign.", "The highest power factor is sought among the dopings of 10¹⁷ to 10²¹ per cm³ that give the coefficient the carriers' own sign, and leave the Fermi level within 0.5 eV of the gap.", "Doping only moves the Fermi level in the static crystal's bands, which is crude at 10²¹ per cm³. Phonon drag and polarons are left out, and whether the crystal can be so doped or so heated isn't calculated.", "The remaining notes are on the crystal's structure and ground state.", "The gap in r²SCAN+rVV10 is typically 20 to 30% too narrow, by our tests.", "With spin–orbit coupling a gap in r²SCAN+rVV10 is usually too narrow, so it needn't be nearer the real one than the gap without."], "caution": "Some of these results are doubtful; see the notes after them.", "values": {"net_doping_per_cm3": [1e+18, 1e+19, 1e+20, 1e+21], "seebeck_coefficient_microvolt_per_K": {"300 K": [459, 263, 81, 26], "600 K": [529, 331, 142, 51], "900 K": [578, 381, 191, 74]}, "seebeck_coefficient_with_scattering_by_density_of_states_microvolt_per_K": {"300 K": [428, 234, 61, 2], "600 K": [496, 298, 106, 3], "900 K": [535, 336, 141, 10]}, "seebeck_coefficient_by_axis_microvolt_per_K": {"a": {"300 K": [460, 263, 81, 23], "600 K": [528, 330, 140, 46], "900 K": [575, 377, 186, 69]}, "c": {"300 K": [null, null, null, 57], "600 K": [null, null, null, 95], "900 K": [776, 579, 381, null]}}, "conductivity_over_relaxation_time_1e18_per_ohm_m_s": {"300 K": [0.068, 0.67, 5.8, 27], "600 K": [0.057, 0.57, 5.1, 27], "900 K": [0.048, 0.48, 4.4, 26]}, "conductivity_over_relaxation_time_by_axis_1e18_per_ohm_m_s": {"a": {"300 K": [0.1, 1.0, 8.7, 36], "600 K": [0.086, 0.85, 7.5, 36], "900 K": [0.071, 0.7, 6.4, 35]}, "c": {"300 K": [null, null, null, 9.1], "600 K": [null, null, null, 8.6], "900 K": [0.0025, 0.025, 0.3, null]}}, "undoped_seebeck_coefficient_microvolt_per_K": {"900 K": null}, "undoped_seebeck_coefficient_with_scattering_by_density_of_states_microvolt_per_K": {"900 K": 388}, "undoped_seebeck_coefficient_by_axis_microvolt_per_K": {"a": {"900 K": 58}, "c": {"900 K": null}}, "undoped_conductivity_over_relaxation_time_1e18_per_ohm_m_s": {"900 K": 0.00021}, "undoped_conductivity_over_relaxation_time_by_axis_1e18_per_ohm_m_s": {"a": {"900 K": 0.00028}, "c": {"900 K": null}}, "undoped_carriers_of_each_sign_per_cm3": {"900 K": 2200000000000000.0}, "fermi_level_below_the_valence_band_top_eV": {"300 K": [-0.08, -0.01, 0.09, 0.39], "600 K": [-0.21, -0.09, 0.06, 0.38], "900 K": [-0.36, -0.18, 0.02, 0.36]}, "conductivity_mass_in_electron_masses": {"300 K": [0.41, 0.42, 0.48, 1.0], "600 K": [0.49, 0.5, 0.56, 1.0], "900 K": [0.58, 0.59, 0.65, 1.1]}, "seebeck_mass_in_electron_masses": {"300 K": [0.77, 0.75, 0.61, 0.88], "600 K": [0.66, 0.65, 0.61, 0.86], "900 K": [0.64, 0.64, 0.64, 0.86]}, "highest_power_factor_over_relaxation_time_1e10_W_per_m_K2_s": {"300 K": 5.8, "600 K": 11, "900 K": 16}, "doping_at_that_power_factor_per_cm3": {"300 K": 3e+19, "600 K": 7e+19, "900 K": 1e+20}, "seebeck_coefficient_at_that_power_factor_microvolt_per_K": {"300 K": 170, "600 K": 174, "900 K": 163}, "gap_of_these_bands_eV": 1.72}, "structure": {"cell": {"a": 4.48, "c": 16.929}, "sites": [["Rb", "2c", "1/3", "2/3", 0.25], ["Y", "2a", 0, 0, 0], ["Te", "4f", "1/3", "2/3", 0.6009]], "relaxed_in": "r²SCAN+rVV10", "starting_structure": "a calculated one from the Materials Project"}, "ground_state": {"method": "r²SCAN+rVV10", "program": "dft", "energy_above_hull_meV_per_atom": 0, "magnetic_order": "none"}, "notes_on_the_results": {"notes": ["The bands are r²SCAN's, corrected by a fit to HSE06's own levels at 35 k-points. Near the edges the fit misses a point that is left out of it by about 1 meV, on average.", "The bands have a gap of 1.72 eV, against a gap of 1.41 eV in r²SCAN with spin–orbit coupling.", "The sums count the calculated bands' states within 1.2 eV of the band edges, with BoltzTraP2's limit on the Fermi function's argument (fd._FD_XMAX) set to 60. For the second set, our script finds the mean squared velocity at each energy in bins of 0.005 meV, on up to eight randomly shifted k-meshes.", "BoltzTraP2 interpolated the bands from 132 k-points that symmetry leaves distinct, and misses further points near the edges by about 2 meV. The crystal's lattice planes lie up to 16.9 Å apart, so each k-point near a band edge was put on a line of 12 across the zone, at right angles to those planes. As a check, the sums were repeated with lines of half as many, and with a Fourier series that is smoother from one line to the next, each time with other random shifts. That changes the given tables of Seebeck coefficients and conductivities by 5% or less, with a coefficient's size taken as at least 86 μV/K and at most 500. Any that it changes by over 5%, or doesn't give, is null, as is an axis's coefficient wherever its conductivity is. So is any mass or power factor that rests on one, or itself changes by over 10%, or whose best doping isn't settled. The values along an axis are null wherever it conducts under 2% as well as the best, since the fit's errors of a few meV can exceed the bands' own dispersion along it.", "The undoped values hang on the gap, and the coefficient above all on the assumption that electrons and holes have the same relaxation time. At 900 K they hold only for a perfect crystal, since a real one's defects can outnumber so few carriers. At 300 and 600 K so few carriers cross the gap that they aren't given.", "The values without an axis are for grains of all orientations side by side. It can conduct under 5% as well along c as it does at best, so the coefficient there is of little use."]}, "run_times": {"this_property": ["r²SCAN single point, 2 runs (8 atoms): 7 s (50 k-points) and 9 s (243 k-points) on 4 vCPUs (Intel Xeon).", "r²SCAN single point with band energies, 3 runs (8 atoms, 50 k-points): from 6 s (bands at 10 k-points) to 11 s (bands at 28 k-points) on 4 vCPUs (Intel Xeon), summing to 25 s.", "r²SCAN+SOC single point with band energies, 3 runs (8 atoms, 50 k-points): from 9 s (bands at 10 k-points) to 16 s (bands at 78 k-points) on 16 vCPUs, summing to 38 s.", "r²SCAN+SOC single point with band energies (8 atoms, 50 k-points, bands at 4 k-points): 22 s on 4 vCPUs (Intel Xeon Platinum 8488C).", "Gaussian-process model of a hybrid's correction to the bands, 3 runs: 2 s each on 4 vCPUs (AMD EPYC), summing to 6 s.", "HSE06+SOC single point with band energies, 2 runs (8 atoms, 16 k-points, light settings): 78 s (bands at 13 k-points) and 1.8 min (bands at 18 k-points) on 16 vCPUs (AMD EPYC).", "r²SCAN+SOC single point with band energies (8 atoms, 50 k-points, bands at 66 k-points): 41 s on 16 vCPUs (Intel Xeon).", "BoltzTraP2, band interpolation and Boltzmann transport, 3 runs (8 atoms, 10 bands): from 16 s (132 irreducible k-points) to 21 s (84 irreducible k-points) on 4 vCPUs (AMD EPYC), summing to 55 s.", "Together these used 78 vCPU-minutes."]}}